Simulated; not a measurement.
{"property": "formation energy and charge levels of a defect in a 2D semiconductor or insulator", "host": "monolayer GeS (puckered)", "formula": "GeS", "defect": "a vacancy on a site of Ge beside a vacancy on a site of S", "symbol": "v_Ge–v_S", "series": ["Atoms on a site of Ge, beside a vacancy on a site of S, in monolayer GeS, with what is put in changing", "Monolayers with a vacancy on the site of a cation beside a vacancy on the site of an anion, with the host changing"], "method": "Plane-wave PAW DFT in our DFT code, on a free-standing monolayer that repeats only in its plane, with no symmetry and no vibrations. r²SCAN+rVV10 made 87 rough relaxations in a cell of 48 sites at one k-point, from different sites, remade bonds, random moves and net spins, and from the lowest neutral shapes among 120 relaxations in a learned potential. The search had no starts from the learned potential PET-MAD. In 3,051 other cases its starts gave a neutral form over 0.1 eV (4% of a typical gap) below the other first starts' in 1.0%, and such a form of another defect in 2.4%. That test covered only neutral states. r²SCAN+rVV10 relaxed the lowest few at each charge in the main cell of 100 sites at Γ, and HSE06, which has no dispersion here, relaxed the lowest few of those, and each charge's shape at the next. r²SCAN+rVV10 also tried HSE06's lowest. rev-vdW-DF2 relaxed only r²SCAN+rVV10's lowest, or failing that HSE06's. Each of these three functionals has its own lattice, which is held. Forces were brought under 0.025 eV/Å. The charges from −2 to +2 were tried. The screened hybrid is a single point on HSE06's structure. It is r²SCAN with a share of exact exchange that follows the sheet's calculated screening, from 12% at short range to 100% at long range. Spin–orbit coupling is only in the values that name it, which are single points with any moment along the normal. Each listed charge's lowest state in the main cell was tested by our DFT code's search for lower electronic states. A charged cell is corrected to a lone defect by our own form of the dielectric-slab correction (after Komsa and others, Phys. Rev. X 4, 031044), with r²SCAN+rVV10's static polarisabilities and the far atoms' potentials.", "lab_check_and_known_error": "This kind missed its lab check for levels, sites and ionisation energies, and passed it for the type of doping. The levels were measured by tunnelling in Mo and W dichalcogenides on substrates, while these sheets are free, and are themselves uncertain by 0.1 to 0.35 eV. With spin–orbit shifts added, HSE06's one-electron levels missed 21 measured depths by 0.30 eV on average (14% of the gap, against a mark of 10%), mostly by being shallower, and ordered 87% of clearly different pairs rightly. Its charge transition levels missed 12 by 0.29 eV (15%), the screened hybrid's by 0.27 (14%), and both ordered only 55% rightly. HSE06 had the measured type of doping in 24 of 26 cases, and the site, shape or spin in 10 of 14, some of them measured on thicker crystals, and two hosts' ionisation energies missed by 3% on average. Before doubtful measurements were set aside those were 25 of 29, 10 of 15 and, for three hosts, 6%. No formation energy was checked against a measurement. In r²SCAN+rVV10, and mostly in Mo and W dichalcogenides, a cell about twice as large moved formation energies and levels by 0.02 eV on average (under 1% of the mean energy or gap), though a shallow carrier's can move by 0.2. In that functional VASP repeated 49 formation energies to 0.02 eV on average (0.7% of their mean size), and 99 levels to under 0.01 eV (0.3% of the gap). In 59 cases from across this kind, a search with three times the starts found an HSE06 state that was over 0.1 eV lower (4% of a typical gap) at 10 of 195 charges, by up to 0.85 eV, though at none in a Mo or W dichalcogenide.", "definitions": "A defect counts as named while its guests stay near their sites and no other atom leaves its own by most of a bond. Other defects of the same atoms, such as swaps, weren't searched in full. Charge transition levels are thermodynamic, between the lowest shapes and spins found at each charge, and include the weakly screened energy of charging a sheet in vacuum. Of the band gaps, only the screened hybrid's and G₀W₀'s have that energy too, so a level just beyond another method's edge (a negative depth) can be inside a free sheet's gap. The screened hybrid's depths can be a few tenths of an eV too large, as its gap is mostly wider than G₀W₀'s and lacks spin–orbit coupling. A substrate or a dielectric would narrow the gap, and make donors and acceptors shallower. A carrier spreads over the cell if its mean weight on the outer half of the atoms is over 60% of that on all. A charge that is only such a carrier isn't counted, and a method that doesn't hold a charge has no value for its levels. A defect that is positive at mid-gap acts as a donor, and one that is negative as an acceptor, while a neutral one may still be a deep trap. There two charges are given where a level lies within 0.1 eV, and a neutral defect's spread carrier counts as given up. The screening length is 2π times the in-plane polarisability. One-electron levels are Kohn–Sham eigenvalues above that method's valence band, aligned by the far atoms with no charge correction. They're among the ten bands on either side of the last filled one, less those that spread over the cell. Without spin or spin–orbit coupling each holds two electrons. HSE06's solid reservoirs have r²SCAN+rVV10's cells, which are scaled to its own minimum unless they hold layers, chains or molecules. In a limit that is rich in one of the host's elements, the monolayer sets the other's, and no further compound is considered. A method in which the monolayer is unstable against its elements has no such limits. Heights count from the bent sheet, and nearest atoms are in Å from the defect's middle, with z along the normal. Moments are Hirshfeld's. A small v is a vacancy.", "notes": ["In HSE06 and r²SCAN+rVV10 neutral v_Ge–v_S is metastable, since the same atoms are lower as another defect, which is described at the end. No barrier between them was calculated, and no other neutral value is of that form.", "v_Ge–v_S(+2) ended with another shape in rev-vdW-DF2 than it started with.", "v_Ge–v_S(0) is counted, in r²SCAN+rVV10 and the runs that start from it, with another shape. There: One Ge lies 1.06 Å inwards and 0.51 Å sideways from a site of Ge, with 3 S at 2.31, 2.47 and 2.49 Å and 1 Ge at 2.71 Å. A site of Ge is empty, and around it S–S is 3.88 Å, against 3.53 Å in the perfect sheet. A site of S is empty. The sheet bends by 0.3 Å across the cell.", "At the charge 0 the atoms ended as another defect than HSE06's, or didn't settle, in rev-vdW-DF2, so those values are left out."], "host_values": {"lattice_constants_Å": {"HSE06": [3.543, 4.653], "r²SCAN+rVV10": [3.533, 4.606], "rev-vdW-DF2": [3.67, 4.376]}, "bonds_in_HSE06_Å": {"Ge–S": [2.4, 2.41]}, "band_gap_eV": {"HSE06": 2.46, "screened hybrid": 3.46, "r²SCAN+rVV10": 1.98, "rev-vdW-DF2": 1.65, "r²SCAN+rVV10 with spin–orbit coupling": 1.96, "G₀W₀ from r²SCAN, on HSE06's structure": 3.44}, "valence_band_from_the_vacuum_eV": {"HSE06": -5.59, "screened hybrid": -6.14, "r²SCAN+rVV10": -5.34, "rev-vdW-DF2": -5.16, "r²SCAN+rVV10 with spin–orbit coupling": -5.34}, "static_screening_length_in_r²SCAN+rVV10_Å": 34.8, "carriers_trapped_by_the_perfect_sheet": {"about": "In the same cells and methods, the sheet with no defect was searched for a pair of holes or of electrons that traps itself, from joined atoms and broken bonds, and in HSE06 for a single carrier, from a few distortions. A positive depth means that they are lower trapped than in the band, and a negative one that the state is metastable. No barrier to trapping was calculated, and none of this was checked against a measurement.", "states": [{"carriers": "an electron", "structure_in_HSE06": "No bond is made or broken. The sheet bends by 0.1 Å across the cell. The largest moment is 0.28 μB, on Ge.", "transition": "(0/-1)", "below_the_conduction_band_eV": {"HSE06": -0.33, "screened hybrid": 0.19}}, {"carriers": "two electrons", "structure_in_HSE06": "One S lies 0.87 Å outwards and 0.64 Å sideways from a site of S, with 2 Ge at 2.31 Å. From it, that site's other neighbours are 1 Ge at 3.06 Å. Of the host's atoms, these have drawn apart: Ge–S from 2.41 to 3.12 Å and Ge–S from 2.41 to 3.13 Å. The sheet bends by 0.4 Å across the cell.", "transition": "(0/-2)", "below_the_conduction_band_eV": {"HSE06": -0.29, "screened hybrid": 0.2, "r²SCAN+rVV10": -0.5}}, {"carriers": "a hole", "structure_in_HSE06": "No bond is made or broken. The sheet bends by 0.2 Å across the cell. The largest moment is 0.40 μB, on Ge.", "transition": "(+1/0)", "above_the_valence_band_eV": {"HSE06": -0.45, "screened hybrid": 0.01}}, {"carriers": "two holes", "structure_in_HSE06": "One S lies 0.40 Å outwards and 1.13 Å sideways from a site of S, with 3 Ge at 2.27, 2.50 and 2.58 Å. From it, that site's other neighbours are 1 Ge at 4.03 Å. The sheet bends by 0.5 Å across the cell.", "transition": "(+2/0)", "above_the_valence_band_eV": {"HSE06": -0.61, "screened hybrid": -0.24, "r²SCAN+rVV10": -0.97}}]}, "formation_energy_eV_per_formula_unit": {"HSE06": -0.44, "r²SCAN+rVV10": -0.32, "rev-vdW-DF2": -0.46}}, "formation_energy_when_neutral_eV": {"caution": "Some of these results are doubtful; see the notes after them.", "from diamond-structure Ge and α-S": {"HSE06": 2.27, "r²SCAN+rVV10": 2.3}, "Ge-rich": {"HSE06": 1.83, "r²SCAN+rVV10": 1.98}, "S-rich": {"HSE06": 1.83, "r²SCAN+rVV10": 1.98}, "notes_on_the_results": {"caution": ["At the charge 0, r²SCAN+rVV10 has another shape or spin than HSE06, and rev-vdW-DF2 starts from that. At the charge 0 the same atoms were 0.6 eV lower as another defect, in HSE06, which isn't counted."]}}, "energy_to_part_it_into_its_two_neutral_defects_eV": {"HSE06": 0.69, "r²SCAN+rVV10": 0.8}, "charge_with_the_Fermi_level_at_mid_gap": {"HSE06": "0 or -1", "screened hybrid": "-1", "r²SCAN+rVV10": "-1"}, "charges_stable_within_the_gap": {"HSE06": [1, 0, -1, -2], "screened hybrid": [2, 1, 0, -1, -2]}, "charge_transition_levels": [{"transition": "(+2/+1)", "from_the_vacuum_eV": {"HSE06": -5.71, "screened hybrid": -5.88, "r²SCAN+rVV10": -5.82, "rev-vdW-DF2": -5.48, "r²SCAN+rVV10 with spin–orbit coupling": -5.82}, "above_the_valence_band_eV": {"HSE06": -0.12, "screened hybrid": 0.26, "r²SCAN+rVV10": -0.48, "rev-vdW-DF2": -0.33, "r²SCAN+rVV10 with spin–orbit coupling": -0.48}, "below_the_conduction_band_eV": {"HSE06": 2.58, "screened hybrid": 3.2, "r²SCAN+rVV10": 2.46, "rev-vdW-DF2": 1.98, "r²SCAN+rVV10 with spin–orbit coupling": 2.44}}, {"transition": "(+1/0)", "caution": "Some of these results are doubtful; see the notes after them.", "from_the_vacuum_eV": {"HSE06": -5.17, "screened hybrid": -5.29, "r²SCAN+rVV10": -5.33, "r²SCAN+rVV10 with spin–orbit coupling": -5.33}, "above_the_valence_band_eV": {"HSE06": 0.42, "screened hybrid": 0.85, "r²SCAN+rVV10": 0.0, "r²SCAN+rVV10 with spin–orbit coupling": 0.0}, "below_the_conduction_band_eV": {"HSE06": 2.04, "screened hybrid": 2.61, "r²SCAN+rVV10": 1.98, "r²SCAN+rVV10 with spin–orbit coupling": 1.95}, "notes_on_the_results": {"caution": ["At the charge 0, r²SCAN+rVV10 has another shape or spin than HSE06, and rev-vdW-DF2 starts from that. At the charge 0 the same atoms were 0.6 eV lower as another defect, in HSE06, which isn't counted."]}}, {"transition": "(0/-1)", "caution": "Some of these results are doubtful; see the notes after them.", "from_the_vacuum_eV": {"HSE06": -4.42, "screened hybrid": -4.6, "r²SCAN+rVV10": -4.47, "r²SCAN+rVV10 with spin–orbit coupling": -4.47}, "above_the_valence_band_eV": {"HSE06": 1.17, "screened hybrid": 1.55, "r²SCAN+rVV10": 0.87, "r²SCAN+rVV10 with spin–orbit coupling": 0.87}, "below_the_conduction_band_eV": {"HSE06": 1.29, "screened hybrid": 1.91, "r²SCAN+rVV10": 1.11, "r²SCAN+rVV10 with spin–orbit coupling": 1.09}, "notes_on_the_results": {"caution": ["At the charge 0, r²SCAN+rVV10 has another shape or spin than HSE06, and rev-vdW-DF2 starts from that. At the charge 0 the same atoms were 0.6 eV lower as another defect, in HSE06, which isn't counted."]}}, {"transition": "(-1/-2)", "from_the_vacuum_eV": {"HSE06": -3.3, "screened hybrid": -3.34, "r²SCAN+rVV10": -3.31, "rev-vdW-DF2": -3.26, "r²SCAN+rVV10 with spin–orbit coupling": -3.31}, "above_the_valence_band_eV": {"HSE06": 2.29, "screened hybrid": 2.81, "r²SCAN+rVV10": 2.03, "rev-vdW-DF2": 1.9, "r²SCAN+rVV10 with spin–orbit coupling": 2.03}, "below_the_conduction_band_eV": {"HSE06": 0.17, "screened hybrid": 0.65, "r²SCAN+rVV10": -0.05, "rev-vdW-DF2": -0.24, "r²SCAN+rVV10 with spin–orbit coupling": -0.07}}], "agreement_of_the_methods": "HSE06 and r²SCAN+rVV10 agree on the sign of the formation energy from the elements, and span 0.03 eV, or 1% of the largest. HSE06, screened hybrid and r²SCAN+rVV10 agree on its charge at mid-gap, though a level lies close to there. From the vacuum, the 4 functionals' (+2/+1) levels span 0.40 eV, or 16% of HSE06's gap. From the vacuum, the 3 functionals' (+1/0) levels span 0.16 eV, or 7% of HSE06's gap. From the vacuum, the 3 functionals' (0/-1) levels span 0.18 eV, or 7% of HSE06's gap. From the vacuum, the 4 functionals' (-1/-2) levels span 0.08 eV, or 3% of HSE06's gap.", "states": [{"charge": 2, "method": "HSE06", "net_spin_μB": 0, "structure": "One Ge lies 1.45 Å inwards and 0.50 Å sideways from a site of Ge, with 2 S at 2.31 and 2.36 Å and 2 Ge at 2.54 and 2.72 Å. One Ge lies 1.17 Å inwards and 1.09 Å sideways from a site of Ge, with 4 S at 2.15, 2.23, 2.26 and 2.31 Å. A site of Ge is empty, and around it S–S is 3.66 Å, against 3.54 Å in the perfect sheet. A site of S is empty. The sheet bends by 0.4 Å across the cell.", "Bader_charges_e": ["Ge +0.75", "Ge +1.44"], "one_electron_levels_in_the_gap_eV": {"HSE06": ["1.71: empty, 64% on Ge, 36% on S", "2.31: empty, 55% on Ge, 45% on S", "2.34: empty, 65% on Ge, 35% on S"], "r²SCAN+rVV10 with spin–orbit coupling": ["1.07 (×2): empty", "1.74 (×2): empty", "1.80 (×2): empty"]}, "charge_correction_eV": 2.51, "nearest_atoms": ["Ge -1.83 -2.02 0.01", "Ge 1.96 1.73 -0.15", "S 1.98 -0.20 1.10", "S 0.53 1.57 -1.76", "Ge -2.90 0.33 0.84", "S 0.20 -3.04 -0.42", "S 2.11 3.45 1.27", "S 4.06 1.25 -0.84", "S -3.08 -3.36 -1.48", "Ge -2.98 -4.16 0.76", "Ge 4.27 0.68 1.55", "S -4.83 -1.10 0.73", "Ge 2.01 -1.50 -1.03", "S 3.94 5.76 -1.02", "S -3.04 1.16 -1.34", "S 0.42 5.77 -1.05", "S -1.34 3.42 0.81", "Ge 5.74 3.02 -1.27", "Ge -5.01 -1.77 -1.59", "Ge -1.37 3.02 -1.56", "Ge 0.34 -4.32 1.69"], "next_states_found": [{"higher_by_eV": {"HSE06": 0.11}, "net_spin_μB": 0, "structure": "One Ge lies 1.09 Å inwards and 1.12 Å sideways from a site of Ge, with 4 S at 2.15, 2.25 (×2) and 2.31 Å. A site of Ge is empty, and around it S–S is 3.70 Å, against 3.54 Å in the perfect sheet. A site of S is empty, and around it Ge–Ge is 4.64 Å, against 3.91 Å in the perfect sheet. The sheet bends by 0.3 Å across the cell."}]}, {"charge": 1, "method": "HSE06", "net_spin_μB": 1, "structure": "One Ge lies 0.74 Å inwards and 0.97 Å sideways from a site of S, with 2 S at 2.33 Å and 1 Ge at 2.72 Å. One Ge lies 1.15 Å inwards and 1.11 Å sideways from a site of Ge, with 4 S at 2.15, 2.24, 2.27 and 2.30 Å. A site of Ge is empty, and around it S–S is 3.43 Å, against 3.54 Å in the perfect sheet. A site of Ge is empty, and around it S–S is 3.68 Å, against 3.54 Å in the perfect sheet. The sheet bends by 0.4 Å across the cell.", "largest_moments_μB": ["Ge 0.41", "Ge 0.12", "Ge 0.08", "S 0.08"], "Bader_charges_e": ["Ge +0.58", "Ge +1.44"], "one_electron_levels_in_the_gap_eV": {"HSE06": ["0.35: up, filled, 67% on Ge, 33% on S", "2.31: up, empty, 54% on Ge, 46% on S", "1.44: down, empty, 71% on Ge, 29% on S", "2.31: down, empty, 54% on Ge, 46% on S"], "r²SCAN+rVV10 with spin–orbit coupling": ["0.26: filled", "0.99: empty", "1.74 (×2): empty"]}, "charge_correction_eV": 0.62, "nearest_atoms": ["Ge -1.69 -2.05 0.28", "Ge 1.96 1.72 -0.19", "S 1.99 -0.22 1.05", "Ge -2.80 0.37 0.84", "S 0.53 1.60 -1.79", "S 0.25 -3.04 -0.59", "S 2.10 3.45 1.23", "S 4.08 1.25 -0.85", "S -3.14 -3.43 -0.91", "Ge -3.24 -4.21 1.42", "Ge 4.26 0.67 1.53", "Ge 0.31 -4.17 1.61", "S -4.79 -0.98 0.91", "Ge 2.06 -1.54 -1.09", "S 3.91 5.77 -1.04", "S 0.40 5.80 -1.07", "S -1.36 3.46 0.79", "S -3.06 1.23 -1.34", "Ge -4.94 -1.87 -1.33", "Ge -1.39 3.05 -1.57", "Ge 5.77 3.01 -1.26"], "next_states_found": [{"higher_by_eV": {"HSE06": 0.36}, "net_spin_μB": 1, "structure": "One Ge lies 1.31 Å inwards and 0.49 Å sideways from a site of Ge, with 2 S at 2.28 and 2.35 Å and 2 Ge at 2.56 and 2.71 Å. A site of Ge is empty, and around it S–S is 4.02 Å, against 3.54 Å in the perfect sheet. A site of S is empty. The sheet bends by 0.4 Å across the cell."}, {"higher_by_eV": {"HSE06": 0.4}, "net_spin_μB": 1, "structure": "One Ge lies 1.02 Å inwards and 0.58 Å sideways from a site of Ge, with 3 S at 2.35, 2.38 and 2.42 Å and 1 Ge at 2.69 Å. One S lies 0.44 Å outwards and 0.93 Å sideways from a site of S, with 2 Ge at 2.38 and 2.41 Å. From it, that site's other neighbours are 1 Ge at 2.75 Å. A site of Ge is empty. A site of S is empty. The sheet bends by 0.6 Å across the cell."}]}, {"charge": 0, "method": "HSE06", "net_spin_μB": 0, "structure": "One Ge lies 1.24 Å inwards and 0.45 Å sideways from a site of Ge, with 2 S at 2.26 and 2.35 Å and 2 Ge at 2.61 and 2.70 Å. A site of Ge is empty, and around it S–S is 3.87 Å, against 3.54 Å in the perfect sheet. A site of S is empty. The sheet bends by 0.4 Å across the cell.", "Bader_charges_e": ["Ge +0.78"], "one_electron_levels_in_the_gap_eV": {"HSE06": ["0.12: filled, 64% on S, 36% on Ge", "1.71: empty, 66% on Ge, 34% on S", "2.42: empty, 65% on Ge, 35% on S"], "r²SCAN+rVV10 with spin–orbit coupling": ["1.32 (×2): empty", "1.81 (×2): empty"]}, "nearest_atoms": ["Ge -0.74 -0.91 -0.21", "Ge -1.79 1.39 0.76", "S 1.17 -2.01 -0.70", "S -2.10 -2.27 -1.57", "S 1.33 2.20 -1.00", "S 3.21 -0.12 1.45", "Ge -1.96 -3.01 0.73", "S -3.77 -0.01 0.70", "Ge 3.11 -0.34 -0.81", "S 3.14 4.55 0.98", "S -2.08 2.26 -1.39", "Ge 1.36 -3.06 1.48", "S -0.39 4.55 0.84", "Ge 4.92 1.46 1.54", "Ge -3.99 -0.66 -1.61"], "next_states_found": [{"higher_by_eV": {"HSE06": 0.0}, "net_spin_μB": 0, "structure": "One S lies 0.86 Å outwards and 1.33 Å sideways from a site of S, with 2 Ge at 2.28 and 2.35 Å. From it, that site's other neighbours are 1 Ge at 3.54 Å. A site of Ge is empty. A site of S is empty, and around it Ge–Ge is 2.67 Å, against 3.91 Å in the perfect sheet. Of the host's atoms, these have drawn together: Ge–Ge from 3.91 to 2.67 Å. The sheet bends by 0.4 Å across the cell."}, {"higher_by_eV": {"HSE06": 0.19}, "net_spin_μB": 0, "structure": "One Ge lies 0.62 Å inwards and 1.01 Å sideways from a site of S, with 2 S at 2.35 and 2.38 Å and 2 Ge at 2.65 Å. One Ge lies 1.13 Å inwards and 1.10 Å sideways from a site of Ge, with 4 S at 2.15, 2.25, 2.27 and 2.29 Å. A site of Ge is empty, and around it S–S is 3.43 Å, against 3.54 Å in the perfect sheet. A site of Ge is empty, and around it S–S is 3.71 Å, against 3.54 Å in the perfect sheet. Of the host's atoms, these have drawn apart: Ge–S from 2.41 to 3.04 Å. The sheet bends by 0.3 Å across the cell."}]}, {"charge": -1, "method": "HSE06", "net_spin_μB": 1, "structure": "One Ge lies 0.73 Å inwards and 0.82 Å sideways from a site of Ge, with 2 S at 2.36 and 2.43 Å and 1 Ge at 2.74 Å. A site of Ge is empty, and around it S–S is 3.90 Å, against 3.54 Å in the perfect sheet. A site of S is empty. The sheet bends by 0.3 Å across the cell.", "largest_moments_μB": ["Ge 0.41", "Ge 0.34"], "Bader_charges_e": ["Ge +0.71"], "one_electron_levels_in_the_gap_eV": {"HSE06": ["0.13: up, filled, 51% on S, 49% on Ge", "0.25: up, filled, 60% on Ge, 40% on S", "0.18: down, filled, 64% on S, 36% on Ge", "1.56: down, empty, 80% on Ge, 20% on S"], "r²SCAN+rVV10 with spin–orbit coupling": ["0.09: filled", "0.20: filled", "0.23: filled", "1.07: empty"]}, "charge_correction_eV": 0.66, "nearest_atoms": ["Ge -0.88 -0.03 0.29", "S -1.44 1.32 -1.56", "S -3.06 -1.08 0.51", "S 3.89 -1.23 1.16", "Ge 0.12 -1.84 -1.50", "S 2.00 1.19 -1.24", "S 1.93 -3.19 -0.95", "Ge 1.95 -4.00 1.31", "Ge -4.85 0.53 0.93", "S 3.81 3.46 0.86", "S -3.21 3.47 0.77", "S 0.27 3.47 0.73", "Ge -1.50 -4.08 1.02", "Ge 5.57 0.36 1.31", "Ge 3.80 -1.56 -1.11", "Ge -3.28 -1.97 -1.69"], "next_states_found": [{"higher_by_eV": {"HSE06": 0.16}, "net_spin_μB": 1, "structure": "One Ge lies 1.43 Å inwards and 0.36 Å sideways from a site of Ge, with 2 S at 2.31 and 2.34 Å and 1 Ge at 2.71 Å. A site of Ge is empty, and around it S–S is 3.87 Å, against 3.54 Å in the perfect sheet. A site of S is empty. The sheet bends by 0.3 Å across the cell."}]}, {"charge": -2, "method": "HSE06", "net_spin_μB": 0, "structure": "One Ge lies 0.67 Å inwards and 1.09 Å sideways from a site of S, with 2 S at 2.37 Å and 3 Ge at 2.63, 2.77 and 2.80 Å. A site of Ge is empty, and around it S–S is 3.40 Å, against 3.54 Å in the perfect sheet. A site of Ge is empty, and around it S–S is 3.89 Å, against 3.54 Å in the perfect sheet. The sheet bends by 0.4 Å across the cell.", "Bader_charges_e": ["Ge +0.38"], "one_electron_levels_in_the_gap_eV": {"HSE06": ["0.20: filled, 64% on S, 36% on Ge", "0.71: filled, 66% on Ge, 34% on S"], "r²SCAN+rVV10 with spin–orbit coupling": ["0.22 (×2): filled", "0.63 (×2): filled"]}, "charge_correction_eV": 2.62, "nearest_atoms": ["Ge -0.65 -1.02 0.51", "Ge -1.67 1.38 0.91", "S 1.21 -1.95 -0.61", "S 1.38 2.32 -0.96", "S -2.17 -2.39 -0.68", "S 3.23 -0.01 1.54", "Ge 1.17 -2.79 1.62", "Ge -2.18 -3.07 1.61", "Ge 3.12 -0.40 -0.72", "S -3.76 0.11 1.06", "S -2.06 2.28 -1.26", "Ge -3.89 -0.82 -1.13", "S 3.16 4.69 0.98", "S -0.38 4.68 0.85", "Ge 4.93 1.55 1.61", "S -0.40 -4.61 1.31"], "next_states_found": [{"higher_by_eV": {"HSE06": 0.06}, "net_spin_μB": 0, "structure": "One Ge lies 0.53 Å inwards and 1.02 Å sideways from a site of Ge, with 2 S at 2.46 Å and 1 Ge at 2.71 Å. A site of Ge is empty, and around it S–S is 3.80 Å, against 3.54 Å in the perfect sheet. A site of S is empty. The sheet bends by 0.4 Å across the cell."}]}], "lowest_neutral_shapes_of_the_search": [{"method": "r²SCAN+rVV10, roughly, in the small cell", "above_the_lowest_eV": 0.0, "net_spin_μB": 0, "structure": "One Ge lies 1.29 Å inwards and 0.48 Å sideways from a site of Ge, with 2 S at 2.26 and 2.34 Å and 2 Ge at 2.59 and 2.68 Å. A site of Ge is empty, and around it S–S is 3.83 Å, against 3.53 Å in the perfect sheet. A site of S is empty. The sheet bends by 0.3 Å across the cell."}, {"method": "r²SCAN+rVV10, roughly, in the small cell", "above_the_lowest_eV": 0.06, "net_spin_μB": 0, "structure": "One Ge lies 1.02 Å inwards and 0.48 Å sideways from a site of Ge, with 3 S at 2.32, 2.39 and 2.47 Å and 1 Ge at 2.69 Å. One S lies 0.44 Å outwards and 0.95 Å sideways from a site of S, with 2 Ge at 2.38 Å. From it, that site's other neighbours are 1 Ge at 2.85 Å. A site of Ge is empty. A site of S is empty. The sheet bends by 0.3 Å across the cell."}, {"method": "r²SCAN+rVV10, roughly, in the small cell", "above_the_lowest_eV": 0.08, "net_spin_μB": 0, "structure": "A site of Ge is empty, and around it S–S is 3.72 Å, against 3.53 Å in the perfect sheet. A site of S is empty, and around it Ge–Ge is 4.54 Å, against 3.90 Å in the perfect sheet. The two sites are 2.40 Å apart."}, {"method": "r²SCAN+rVV10, roughly, in the small cell", "above_the_lowest_eV": 0.16, "net_spin_μB": 0, "structure": "One Ge lies 0.87 Å inwards and 0.66 Å sideways from a site of Ge, with 2 S at 2.28 and 2.39 Å and 1 Ge at 2.86 Å. A site of Ge is empty, and around it S–S is 3.97 Å, against 3.53 Å in the perfect sheet. A site of S is empty. The sheet bends by 0.3 Å across the cell."}], "the_same_neutral_atoms_as_another_defect": {"lower_by_eV": {"HSE06": 0.6, "r²SCAN+rVV10": 0.5}, "method": "HSE06", "net_spin_μB": 0, "structure": "One S lies 0.69 Å inwards and 0.87 Å sideways from a site of S, with 3 Ge at 2.42 (×2) and 2.47 Å. One Ge lies 0.22 Å inwards and 1.06 Å sideways from a site of Ge, with 3 S at 2.43, 2.45 and 2.47 Å. One Ge lies 0.35 Å from the sheet's middle plane, in a hollow, with 3 S at 2.40 (×2) and 2.47 Å. A site of Ge is empty. A site of S is empty. A site of Ge is empty, and around it S–S is 3.60 Å, against 3.54 Å in the perfect sheet. The sheet bends by 0.3 Å across the cell."}, "run_times": ["r²SCAN+rVV10 single point in our DFT code (48 atoms): 17 s on 4 vCPUs (AMD EPYC).", "r²SCAN+rVV10 rough relaxations of the search, up to eight in turn, in our DFT code, 18 runs (46 atoms): 75 to 999 s each on 4 vCPUs (AMD EPYC 9755).", "relaxations with a learned potential, and not DFT (46 atoms): 6 s on one shared H100.", "r²SCAN+rVV10 single point in our DFT code, 7 runs (98 to 100 atoms): 32 to 128 s each on 16 vCPUs (AMD EPYC, AMD EPYC 9755, Intel Xeon, Intel Xeon 6975P-C).", "r²SCAN+rVV10 relaxation in our DFT code, 15 runs (98 atoms): 100 to 418 s each on 16 vCPUs (AMD EPYC 9755, Intel Xeon 6975P-C).", "HSE06 single point in our DFT code (100 atoms): 12 s on one H200.", "HSE06 relaxation in our DFT code, 22 runs (98 atoms): 11 to 28 s each on one H100.", "r²SCAN+rVV10 search for a lower electronic state in our DFT code, 8 runs (98 atoms): 190 to 322 s each on 16 vCPUs (AMD EPYC 9755, Intel Xeon 6975P-C).", "HSE06 search for a lower electronic state in our DFT code, 8 runs (98 atoms): 24 to 42 s each on one H100.", "screened hybrid single point in our DFT code (100 atoms): 23 s on one H200.", "screened hybrid single point with a search for a lower electronic state in our DFT code, 5 runs (98 atoms): 33 to 74 s each on one H100.", "rev-vdW-DF2 single point in our DFT code (100 atoms): 49 s on 16 vCPUs (Intel Xeon).", "rev-vdW-DF2 relaxation with a search for a lower electronic state in our DFT code, 5 runs (98 atoms): 209 to 391 s each on 16 vCPUs (AMD EPYC 9755).", "r²SCAN+rVV10 spin–orbit single point in our DFT code (100 atoms): 9 s on one H200.", "r²SCAN+rVV10 spin–orbit single point with a search for a lower electronic state in our DFT code, 5 runs (98 atoms): 10 to 24 s each on one H100."]}